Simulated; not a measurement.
{"formula": "CoNi6Cu", "space_group": "P4/mmm", "property": "magnetic ground state among collinear orders", "method": {"name": "r²SCAN", "program": "dft", "known_error": "On metals of V to Ni other than oxides and halides in our tests, it told rightly whether a magnet has a net moment or is an antiferromagnet in 82 of 96, made strong magnets' net moments 14% too large on average, and gave moments to 13 of 22 that have no magnetic order. Its competing phases and elements may have used any of our builds. Put on one zero, their energies agreed within 0.13 meV per atom in nine of ten, but about one magnetic run in fifty ended in another state."}, "notes": ["The moments are spins alone, and a site's is that within a sphere whose radius is about 0.4 of its atom's shortest bond.", "A label such as Ni1 counts that element's sites, in the structure's order.", "Moments that are too large can reverse the polarisation's sign, as they do in iron.", "r²SCAN puts the magnetic metals Cr, Fe and Co too low in energy beside many of their compounds, so one that has been made can seem unstable, most of all where that element is among its competing phases.", "In our tests r²SCAN made most magnetic metals' net moments too large, a few by over half. A weak moment can be several times too large, and even a large one may not be real."], "caution": "Some of these results are doubtful; see the notes after them.", "structure": {"cell": {"a": 3.491, "c": 6.98}, "sites": [["Co", "1a", 0, 0, 0], ["Ni", "1c", 0.5, 0.5, 0], ["Ni", "1d", 0.5, 0.5, 0.5], ["Ni", "4i", 0, 0.5, 0.2463], ["Cu", "1b", 0, 0, 0.5]], "relaxed_in": "r²SCAN", "starting_structure": "a calculated one from the Alexandria database"}, "values": {"magnetic_order": "ferromagnetic", "kind_of_order_is_decided_in_this_method": true, "net_moment_μB_per_formula_unit": 5.9, "magnetisation_T": 0.81, "site_moments_μB": {"Co": 2.09, "Ni1": 0.78, "Ni2": 0.65, "Ni3": 0.73}, "spin_polarisation_at_fermi_level_percent": -64, "list_of_orders": [{"order": "parallel spins", "energy_meV_per_magnetic_atom": 0}, {"order": "spins opposed in none of the Co–Ni3 pairs at 2.45 Å and half of the Ni3–Ni3 pairs at 3.54 Å", "energy_meV_per_magnetic_atom": 12.3}, {"order": "spins opposed in none of the Co–Ni3 pairs at 2.45 Å and all of the Ni3–Ni3 pairs at 3.54 Å", "energy_meV_per_magnetic_atom": 28}]}, "ground_state": {"method": "r²SCAN", "program": "dft", "energy_above_hull_meV_per_atom": 25}, "notes_on_the_results": {"notes": ["By their coarse meshes of k-points, the list's energies can be several meV off.", "The polarisation is averaged over about 0.1 eV, and is negative since it favours the minority spin.", "This is the lowest state found from 13 collinear starts. The list's distances and energies, per Co or Ni atom, are from rougher runs with fewer k-points, on the structure relaxed from parallel spins. With the two compared states relaxed and with the full k-points, the best other state of short period (spins opposed in none of the Co–Ni3 pairs at 2.45 Å and all of Ni3–Ni3 at 3.54 Å) lies 26 meV per Co or Ni atom higher. An order that turns over less often, as with two layers up and two down, or unevenly, as with one spin in four, lies closer to parallel spins, at +11.8 meV per Co or Ni atom with the full k-points, but isn't counted as the best other state. The list leaves out further states, from +54 up."]}}